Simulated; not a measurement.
{"formula": "RbLiCrCl6", "space_group": "C2", "property": "refractive index and optical absorption", "method": {"name": "r²SCAN+U+rVV10 by independent particles, moved to HSE06's gap, without excitons, local fields, phonons or spin–orbit coupling", "program": "dft", "known_error": "Our tests don't cover a spectrum that fails its checks."}, "notes": ["HSE06 can hold up moments and open a false gap in a compound that is really a metal, as many with one d electron or a mixed valence are.", "Coordinates of k are in the reciprocal axes of the conventional cell.", "The remaining notes are on the crystal's structure and ground state.", "The crystal's structure is within 0.1 Å of space group P312.", "In our tests on five chlorides and bromides, the gap in r²SCAN with a U was up to 1.5 eV too narrow.", "r²SCAN+U+rVV10 can choose the wrong magnetic order, or give one to a crystal that really has none.", "With a U, an order of the d orbitals can distort a crystal far more than it really does."], "caution": "Some of these results are doubtful; see the notes after them.", "structure": {"cell": {"a": 6.219, "b": 10.849, "c": 7.224, "beta": 90.3}, "sites": [["Rb", "2a", 0, 0, 0], ["Li", "2b", 0, 0.3335, 0.5], ["Cr", "2b", 0, 0.6682, 0.5], ["Cl", "4c", 0.1292, 0.51, 0.6864], ["Cl", "4c", 0.1671, 0.8072, 0.6874], ["Cl", "4c", 0.1965, 0.1762, 0.6848]], "relaxed_in": "r²SCAN+U+rVV10 (U = 1 eV on Cr)", "starting_structure": "a calculated one from the Alexandria database"}, "values": {"refractive_index_at_589_nm": null, "onset_of_direct_absorption_at_1_per_μm_eV": null}, "ground_state": {"method": "r²SCAN+U+rVV10", "program": "dft", "energy_above_hull_meV_per_atom": 127, "magnetic_order": "ferromagnetic", "kind_of_order_is_decided_in_this_method": false}, "notes_on_the_results": {"notes": ["The unshifted direct gap is under 0.15 eV. The dipoles grow as one over that gap, and a shift doesn't shrink them, so the absorption near the edge can be far too high. So none of the figures in these notes is given as a value.", "Optical spectrum by independent particles, in the DFT code with r²SCAN+U+rVV10, without excitons, local fields, phonons or spin–orbit coupling. Every transition is moved up by 1.23 eV, which makes the least direct gap 1.37 eV, as in HSE06. The band gap in HSE06 is 1.27 eV, and without phonons nothing is absorbed between the two.", "The transition across r²SCAN+U+rVV10's least direct gap, at the zone-boundary point k = (0, 1, 0), is weak: its Kane energy 2|p|²/m is 0.07 eV, as a mean over polarisations. No transition at that point up to 3.0 eV higher has a mean Kane energy of 1 eV. But absorption is strong just above that gap, from transitions at other k-points, so this one doesn't describe the edge, which is given no Kane energy.", "Averaged over polarisations, absorption reaches 1 per μm (10⁴ cm⁻¹) at 1.37 eV, which is 0.10 eV above the band gap of 1.27 eV, and 10 per μm at 1.43 eV. At 589 nm (2.10 eV) it is 10 per μm.", "Some polarisation reaches 1 per μm at 1.37 eV, and at 1.49 eV all of them do, a spread of 0.12 eV. The first polarisation lies along a and the last at 5° from c, 83° apart.", "Up to 8 eV, the mean ε₂, smoothed by 0.1 eV, has peaks of 7.0 at 1.6 eV, 2.4 at 4.9 eV and 3.5 at 6.1 eV.", "With the ions held, the mean permittivity is 4.62 in the static limit, for a long-wave index of 2.15 and a birefringence of 0.526. At 589 nm the mean refractive index is 1.14 (0.59 nearly perpendicular to the bc plane, 1.12 along b and 1.95 at 3° from c), with a birefringence of 1.358. That photon's energy lies above the direct gap, so the index there is the real part of a complex one, and can change fast with the wavelength. The mean index doesn't rise from 656 nm to 486, where it is 1.38 and 1.19, so it has no Abbe number.", "Sunlight (AM1.5G) offers 36.7 mA/cm² above the band gap of 1.27 eV, of which a film 500 nm thick on a mirror, with no reflection at its front, absorbs 32.3 by direct transitions. With only the radiative loss of a perfect absorber with that gap, the film's efficiency would be 28.9%.", "The shift exceeds the gap that it corrects, so the strength of the absorption near the edge is uncertain. In a magnet one shift for all transitions is crude, and those within an ion's own shell, which colour many such crystals, are missing.", "The remaining notes are on the crystal's structure and ground state.", "The crystal's relaxation began in space group P312 with 9 atoms in the primitive cell, and didn't keep that symmetry.", "The magnetic order is undecided, since the lowest states are too close to rank with confidence."]}, "run_times": {"this_property": ["HSE06 single point with band energies (9 atoms, 36 k-points, bands at 6 k-points, spin-polarised): 99 s on 16 vCPUs (Intel Xeon).", "r²SCAN+U+rVV10 single point with independent-particle optics (9 atoms, 160 k-points, 80-point k-mesh for the optics, 85 bands, k·p interpolation between the k-points, spin-polarised): 62 s on 16 vCPUs (Intel Xeon).", "r²SCAN+U+rVV10 single point with independent-particle optics (9 atoms, 160 k-points, 1 k-point for the optics, 18 empty bands, spin-polarised): 66 s on 16 vCPUs (Intel Xeon).", "Together these used 61 vCPU-minutes."]}}